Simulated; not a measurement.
{"material": "VRh", "space_group": "P4/mmm (123)", "method": "Plane-wave PAW DFT in our DFT code, on a perfect, fully ordered crystal, which may really be disordered, or stable only at another pressure or temperature. The main method, r²SCAN, relaxed it at 0 K within its space group, and searched its primitive cell for a lower electronic or magnetic state. Its Fermi surface is in r²SCAN, PBEsol, LAK (the meta-GGA of Lebeda, Aschebrock and Kümmel), HSE06 and r²SCAN with spin–orbit coupling, all from that structure and any moments, with no further search. Spin–orbit coupling is left out unless it's named. The interpolated bands were cut into sheets at a row of energies, for a thermal mean at 295 K, and Chambers's formula was summed over the electrons' semiclassical orbits on them, without magnetic breakdown. Except in any section on phonons, the scattering isn't calculated. Every state is assumed to have either the same mean free path λ or the same relaxation time, whose size then cancels from the weak-field Hall coefficient.", "definitions": "The Hall tensor R is that of E = (R B) × J, and is negative for electrons. Its mean is a third of its trace. The Hall density is 1/|eR|, from that mean, and counts the carriers only for a single round pocket. ρλ is the resistivity times an equal path, and its mean is that of the mean conductivity. The Hall mobility is the size of the mean R over the mean resistivity, so in an anisotropic metal it mixes directions. It's left out where the anisotropy is extreme, or puts it above the mobility for every choice of axes. The ballistic conductance is per area of the named plane. x lies along a, y in the plane of a and b, and z at right angles to both.", "tests": "Our tests, as shares of a Hall tensor's largest component (or of 0.5e-10 m³/C, if that is more), for assumed scattering: in the main method, finer meshes and sheets moved about 4,000 metals' tensors at 0 K by a median 0.3%, about one in 100 by over 10%, and the worst by 56%. Our own sum over the triangles stands in for the orbits where the usual sheets failed, where ρλ differs over tenfold between directions, or where the tensors at 0 and 295 K lie very far apart. In PBEsol, VASP with BoltzTraP2 repeated 131 cells of up to 8 atoms within a median 2.5% for equal paths and 5% for equal times, though a tenth were over about 20% off, and the worst 73%. The finer settings moved the mean transverse magnetoresistance at 100 T nm by a median 0.3% of itself and up to 20%, where it's over 0.001%. HSE06's k-mesh is twice as coarse as the others', and neither it nor the phonons' meshes were tested.", "lab_check": "Our Hall coefficients missed their lab check, which was fixed beforehand for equal paths. In 15 nonmagnetic compounds at room temperature, two of them silicides and none an aluminide, the main method's differed from the measured ones by a median 59%, with one sign wrong, and 5 of 14 elements' signs were wrong too. For equal times the compounds' differed by 57%, with no sign wrong. With the phonons' own scattering they differed by 39%, with no sign wrong, in the 14 that gave a value. Most of the measurements are of films or were read off figures, and three doubtful ones were left out. Other studies of three of our worst misses, which we looked for only afterwards, differ from those used by up to tenfold and lie nearer to ours, so these figures may overstate our errors up to twofold.", "series": ["The Rh–V system: Hall coefficients"], "doubts": ["Some of these results are doubtful; see the notes after them."], "with_the_phonons'_scattering": {"method": "The linearised Boltzmann equation was solved at 295 K, at each functional's own 0 K lattice and without spin–orbit coupling, with harmonic phonons and their couplings from density-functional perturbation theory. It leaves out thermal expansion, anharmonicity, defects and all other scattering. The mean free path is ρλ over the resistivity, averaged over three axes.", "no_result": {"r²SCAN": "Its harmonic phonons have imaginary modes, of up to 16i meV, beside which the scattering has no converged value.", "PBEsol": "Its harmonic phonons have imaginary modes, of up to 12i meV, beside which the scattering has no converged value.", "RPBE": "Its harmonic phonons have imaginary modes, of up to 12i meV, beside which the scattering has no converged value."}}, "Hall_coefficient_at_295_K_for_assumed_scattering_1e-10_m3_C": {"r²SCAN": {"equal_mean_free_paths": {"field along a": 0.912, "field along c": 0.4, "mean": 0.741}, "equal_relaxation_times": {"field along a": 1.47, "field along c": 1.23, "mean": 1.39}}, "PBEsol": {"equal_mean_free_paths": {"field along a": 0.889, "field along c": 0.4, "mean": 0.726}, "equal_relaxation_times": {"field along a": 1.48, "field along c": 1.19, "mean": 1.38}}, "LAK": {"equal_mean_free_paths": {"field along a": 0.955, "field along c": 0.438, "mean": 0.783}, "equal_relaxation_times": {"field along a": 1.45, "field along c": 1.22, "mean": 1.37}}, "HSE06": {"equal_mean_free_paths": {"field along a": 0.962, "field along c": 0.446, "mean": 0.79}, "equal_relaxation_times": {"field along a": 1.37, "field along c": 1.21, "mean": 1.31}}, "r²SCAN with spin–orbit coupling": {"equal_mean_free_paths": {"field along a": 0.896, "field along c": 0.437, "mean": 0.743}, "equal_relaxation_times": {"field along a": 1.46, "field along c": 1.22, "mean": 1.38}}}, "its_mean_for_equal_paths": {"sign": "All 5 methods with a value have it positive, though they share that assumption.", "range_across_methods_1e-10_m3_C": 0.064, "as_percent_of_their_mean_size": 8.5}, "from_that_mean": {"r²SCAN": {"sign": "as of holes", "Hall_density_1e22_per_cm3": 8.42, "Hall_density_per_atom": 1.13, "Hall_mobility_for_each_nm_of_path_cm2_V_s": 1.42}, "PBEsol": {"sign": "as of holes", "Hall_density_1e22_per_cm3": 8.6, "Hall_density_per_atom": 1.15, "Hall_mobility_for_each_nm_of_path_cm2_V_s": 1.41}, "LAK": {"sign": "as of holes", "Hall_density_1e22_per_cm3": 7.97, "Hall_density_per_atom": 1.07, "Hall_mobility_for_each_nm_of_path_cm2_V_s": 1.48}, "HSE06": {"sign": "as of holes", "Hall_density_1e22_per_cm3": 7.9, "Hall_density_per_atom": 1.06, "Hall_mobility_for_each_nm_of_path_cm2_V_s": 1.48}, "r²SCAN with spin–orbit coupling": {"sign": "as of holes", "Hall_density_1e22_per_cm3": 8.4, "Hall_density_per_atom": 1.13, "Hall_mobility_for_each_nm_of_path_cm2_V_s": 1.42}}, "by_band_in_r²SCAN_for_equal_paths": {"about": "The bands near the Fermi level, upwards in energy, but for those with next to no part. Two that a screw axis sticks together on a face of the zone count as one.", "bands": [{"percent_of_the_conductivity": 4.3, "part_of_the_mean_Hall_coefficient_1e-10_m3_C": 0.109}, {"percent_of_the_conductivity": 9.7, "part_of_the_mean_Hall_coefficient_1e-10_m3_C": 0.167}, {"percent_of_the_conductivity": 36.9, "part_of_the_mean_Hall_coefficient_1e-10_m3_C": 0.532}, {"percent_of_the_conductivity": 49.1, "part_of_the_mean_Hall_coefficient_1e-10_m3_C": -0.066}]}, "magnetoresistance": {"about": "The rise of the resistivity in a field, in % and to no finer than 0.001, for equal paths. It depends only on the field times the path. A mean is over fields and currents along x, y and z. These values have no lab check.", "transverse_mean": {"r²SCAN": {"100 T nm": 0.39, "1000 T nm": 11.0}, "PBEsol": {"100 T nm": 0.44, "1000 T nm": 11.0}, "LAK": {"100 T nm": 0.35, "1000 T nm": 10.0}, "HSE06": {"100 T nm": 0.31, "1000 T nm": 9.8}, "r²SCAN with spin–orbit coupling": {"100 T nm": 0.35, "1000 T nm": 11.0}}, "longitudinal_mean": {"r²SCAN": {"100 T nm": 0.16, "1000 T nm": 4.8}, "PBEsol": {"100 T nm": 0.18, "1000 T nm": 5.1}, "LAK": {"100 T nm": 0.15, "1000 T nm": 4.4}, "HSE06": {"100 T nm": 0.12, "1000 T nm": 3.9}, "r²SCAN with spin–orbit coupling": {"100 T nm": 0.14, "1000 T nm": 4.6}}, "in_r²SCAN_at_100_T_nm": {"field along x": {"current along x": 0.18, "current along y": 0.41, "current along z": 0.2}, "field along y": {"current along x": 0.41, "current along y": 0.18, "current along z": 0.2}, "field along z": {"current along x": 0.55, "current along y": 0.55, "current along z": 0.12}}}, "Fermi_surface": {"r²SCAN": {"rho_lambda_1e-16_ohm_m2": {"along a": 4.99, "along c": 5.76, "mean": 5.22}, "mean_speed_1e5_m_s": 5.36, "ballistic_conductance_1e15_S_m2": {"(001)": 1.22, "(100)": 1.35, "(110)": 1.51, "(101)": 1.43, "(111)": 1.52}}, "PBEsol": {"rho_lambda_1e-16_ohm_m2": {"along a": 4.9, "along c": 5.67, "mean": 5.13}, "mean_speed_1e5_m_s": 5.16, "ballistic_conductance_1e15_S_m2": {"(001)": 1.25, "(100)": 1.38, "(110)": 1.54, "(101)": 1.46, "(111)": 1.54}}, "LAK": {"rho_lambda_1e-16_ohm_m2": {"along a": 5.05, "along c": 5.9, "mean": 5.3}, "mean_speed_1e5_m_s": 5.38, "ballistic_conductance_1e15_S_m2": {"(001)": 1.19, "(100)": 1.33, "(110)": 1.49, "(101)": 1.41, "(111)": 1.5}}, "HSE06": {"rho_lambda_1e-16_ohm_m2": {"along a": 5.11, "along c": 5.84, "mean": 5.33}, "mean_speed_1e5_m_s": 6.52, "ballistic_conductance_1e15_S_m2": {"(001)": 1.18, "(100)": 1.32, "(110)": 1.47, "(101)": 1.4, "(111)": 1.49}}, "r²SCAN with spin–orbit coupling": {"rho_lambda_1e-16_ohm_m2": {"along a": 5.02, "along c": 5.78, "mean": 5.25}, "mean_speed_1e5_m_s": 5.32, "ballistic_conductance_1e15_S_m2": {"(001)": 1.22, "(100)": 1.35, "(110)": 1.5, "(101)": 1.42, "(111)": 1.51}}}, "at_0_K": {"Hall_coefficient_1e-10_m3_C": {"r²SCAN": {"equal_mean_free_paths": {"field along a": 0.875, "field along c": 0.393, "mean": 0.714}, "equal_relaxation_times": {"field along a": 1.47, "field along c": 1.24, "mean": 1.39}}}, "largest_change_of_a_component_with_finer_meshes_and_sheets_in_r²SCAN": {"equal_mean_free_paths": {"1e-10_m3_C": 0.005, "percent_of_the_largest_component": 0.6}, "equal_relaxation_times": {"1e-10_m3_C": 0.001, "percent_of_the_largest_component": 0.1}}}, "copper_calculated_likewise": {"Hall_coefficient_at_295_K_1e-10_m3_C": {"with_the_phonons'_scattering": {"r²SCAN": -0.399, "PBEsol": -0.389, "RPBE": -0.477}, "equal_mean_free_paths": {"r²SCAN": -0.357, "PBEsol": -0.358, "LAK": -0.35, "HSE06": -0.375}, "equal_relaxation_times": {"r²SCAN": -0.452, "PBEsol": -0.453, "LAK": -0.444, "HSE06": -0.472}}, "transverse_magnetoresistance_at_100_T_nm_percent": {"r²SCAN": 0.027, "PBEsol": 0.027, "LAK": 0.027, "HSE06": 0.028}}, "structure_in_r²SCAN": {"conventional_cell": {"lengths_A": [2.718, 2.718, 3.6279], "angles_deg": [90.0, 90.0, 90.0]}, "primitive_vectors_A": [[2.718, 0.0, 0.0], [0.0, 2.718, 0.0], [0.0, 0.0, 3.6279]], "fractional_sites": [["V", 0.0, 0.0, 0.0], ["Rh", 0.5, 0.5, 0.5]]}, "notes_on_the_results": {"doubts": ["In HSE06 the program warned of a possible lower state, with a gap or unpaired spins, though true metals can get that warning too. None was searched for.", "Its lattice has imaginary harmonic phonons at 295 K in r²SCAN, PBEsol and RPBE, of up to 16i meV. Whether the real crystal keeps this structure wasn't calculated. In r²SCAN, PBEsol and RPBE the program warned that its phonons hadn't converged with their meshes."]}, "run_times": ["r²SCAN relaxation of the crystal, with a search for lower electronic states, in our DFT code (2 atoms): 34 s on 32 vCPUs (Intel Xeon).", "r²SCAN Fermi sheets at 295 K, with their orbits in a magnetic field, in our DFT code (2 atoms): 233 s on 16 vCPUs (Intel Xeon).", "r²SCAN Fermi sheets at 0 K, with their orbits in a magnetic field, in our DFT code, 2 runs (2 atoms): 23 to 40 s each on 16 vCPUs (Intel Xeon).", "PBEsol Fermi sheets at 295 K, with their orbits in a magnetic field, in our DFT code (2 atoms): 156 s on 16 vCPUs (Intel Xeon).", "LAK Fermi sheets at 295 K, with their orbits in a magnetic field, in our DFT code (2 atoms): 83 s on 16 vCPUs (Intel Xeon).", "HSE06 Fermi sheets at 295 K, with their orbits in a magnetic field, in our DFT code (2 atoms): 106 s on 16 vCPUs (Intel Xeon).", "r²SCAN with spin–orbit coupling Fermi sheets at 295 K, with their orbits in a magnetic field, in our DFT code (2 atoms): 113 s on 16 vCPUs (Intel Xeon).", "r²SCAN phonons and their Hall coefficient, in our DFT code (2 atoms): 133 s on 32 vCPUs (AMD EPYC).", "PBEsol relaxation of the crystal, with a search for lower electronic states, in our DFT code (2 atoms): 21 s on 32 vCPUs (AMD EPYC).", "PBEsol phonons and their Hall coefficient, in our DFT code (2 atoms): 146 s on 32 vCPUs (Intel Xeon).", "RPBE relaxation of the crystal, with a search for lower electronic states, in our DFT code (2 atoms): 32 s on 32 vCPUs (Intel Xeon).", "RPBE phonons and their Hall coefficient, in our DFT code (2 atoms): 99 s on 32 vCPUs (AMD EPYC)."]}